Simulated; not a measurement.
{"formula": "Li5SbS4", "space_group": "Immm", "property": "spin–orbit splittings at the band edges", "method": {"name": "r²SCAN with spin–orbit coupling", "program": "dft", "known_error": "In our tests on 11 semiconductors with no atom heavier than tellurium, r²SCAN's split-off energies were typically 5% under the measured ones (in Carrier and Wei, arXiv:cond-mat/0403409), while its gaps are usually too narrow, and its spin splittings have had only one test against measurement (Sakano et al., arXiv:1205.3005)."}, "notes": ["The bands, and so the gap, were made self-consistent with spin–orbit coupling, with no atom moved.", "The crystal has an inversion, which with time reversal keeps every level twofold, so no band's spins are split.", "Coordinates of k are in the reciprocal axes of the conventional cell.", "The remaining notes are on the crystal's structure and ground state.", "The gap in r²SCAN is typically 20 to 30% too narrow, by our tests."], "values": {"r²SCAN_gap_without_the_coupling_eV": 1.57, "r²SCAN_gap_with_the_coupling_eV": 1.51, "valence_top_at": "near k = (0.16, 0.5, 0.5)", "conduction_bottom_at": "zone-boundary point k = (0, 0.5, 0.5)", "valence_spin_splitting_meV": 0, "valence_spin_splitting_coefficient_α_eV_Å": 0, "conduction_spin_splitting_meV": 0, "conduction_spin_splitting_coefficient_α_eV_Å": 0}, "structure": {"cell": {"a": 3.896, "b": 7.14, "c": 13.35}, "sites": [["Li", "2a", 0, 0, 0], ["Li", "8l", 0, 0.2095, 0.3216], ["Sb", "2d", 0.5, 0, 0.5], ["S", "4h", 0, 0.2686, 0.5], ["S", "4j", 0.5, 0, 0.2886]], "relaxed_in": "r²SCAN", "starting_structure": "a calculated one from the Alexandria database"}, "ground_state": {"method": "r²SCAN", "program": "dft", "energy_above_hull_meV_per_atom": 78, "magnetic_order": "none"}, "notes_on_the_results": {"notes": ["Without the coupling, neither edge is a threefold level that lies clear of the other bands, so no split-off energy is given.", "The remaining notes are on the crystal's structure and ground state.", "Another structure of this formula, one from the Materials Project in space group Cmc2_1, lies 21 meV per atom below the crystal."]}, "run_times": {"this_property": ["r²SCAN+SOC single point with band energies (10 atoms, 48 k-points, with a search for the band edges over many further k-points): 11 s on 16 vCPUs (Intel Xeon)."]}}